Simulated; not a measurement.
{"formula": "Rh2MnSn", "space_group": "I4/mmm", "property": "relaxed structure and ground state", "method": {"name": "revPBE+D3", "program": "dft", "in_general": "The crystal is relaxed with density functional theory in a plane-wave PAW code, using revPBE+D3, with spin. That is revPBE, a GGA functional, with the D3(BJ) correction for dispersion forces. DFT starts from a learned potential's guess (PET-MAD or PET-OMat) where that lies near the starting structure, and from the starting structure too where the guess goes far. A few collinear magnetic orders are tried wherever a moment survives, and the relaxation keeps the starting symmetry unless such an order lowers it. All this is at 0 K, for perfectly ordered crystals, without zero-point energy, spin–orbit coupling or a Hubbard U."}, "structure": {"cell": {"a": 4.162, "c": 6.851}, "sites": [["Rh", "4d", 0, 0.5, 0.25], ["Mn", "2a", 0, 0, 0], ["Sn", "2b", 0, 0, 0.5]], "relaxed_in": "revPBE+D3", "starting_structure": "a measured one from the Crystallography Open Database", "before_relaxation": {"space_group": "Fm-3m", "cell": {"a": 6.242}, "sites": [["Rh", "8c", 0.25, 0.25, 0.25], ["Mn", "4a", 0, 0, 0], ["Sn", "4b", 0.5, 0.5, 0.5]]}}, "values": {"volume_Å3_per_atom": 14.83, "density_g_per_cm3": 10.62, "formation_energy_eV_per_atom": -0.475, "band_gap_eV": 0.0, "magnetic_order": "antiferromagnetic", "net_spin_moment_μB_per_formula_unit": 0.0, "largest_atomic_spin_moment_μB": 3.69}, "measured": ["The calculation began from the structure of COD 1539535 (Suits, Solid State Communications 18, 423, 1976)."], "notes_on_the_results": {"notes": ["Relaxed Rh₂MnSn: space group I4/mmm, 4 atoms in the primitive cell, 14.83 Å³ per atom, 10.62 g/cm³", "The crystal began in space group Fm-3m with 4 atoms in the primitive cell, and lost some of that symmetry.", "Neighbours: Rh has 4 Mn at 2.70 Å, 4 Sn at 2.70 Å and 4 Rh at 2.94 Å [cuboctahedron]. Mn has 8 Rh at 2.70 Å and 4 Sn at 2.94 Å [cuboctahedron]. Sn has 8 Rh at 2.70 Å and 4 Mn at 2.94 Å [cuboctahedron].", "Formation energy: −0.475 eV per atom, from fcc Rh (space group Fm-3m), antiferromagnetic γ-Mn (space group I4/mmm, not its usual form) and white Sn (space group I4_1/amd; revPBE+D3 puts this form 96 meV per atom lower than grey Sn).", "Magnetism: antiferromagnetic, with no net moment. Spins are parallel out to 4.16 Å, and opposed in all of the Mn–Mn pairs at 4.52 Å and in none at 5.89 Å. The spins form alternating (001) layers, 3.4 Å apart. In the usual cubic axes of the undistorted crystal, they are (100) layers. The moments within atomic spheres, whose radii are about 0.4 of each atom's shortest bond and so grow with it, are Mn ±3.69, Sn ±0.03 μB.", "This is the lowest state found from six collinear starts. On the structure relaxed from parallel spins, rougher runs with fewer k-points give the states these energies in meV per Mn, by the share of Mn–Mn pairs that are opposed: parallel, 0; 1/4 at 4.38 Å and half at 6.20 Å, +42; 2/3 at 4.38 Å and 1/3 at 6.20 Å, +56; this order (2/3 at 4.38 Å and none at 6.20 Å), +59. With each relaxed and with the full k-points, this state lies 53 meV per Mn below parallel spins. The list leaves out further states, from +65 up.", "This order ends lower than in the list, after a relaxation that strains the crystal by up to 10.0%.", "A start with parallel spins that is relaxed from this order's structure ends 37 meV per Mn above it. So the larger difference holds a change of structure, and isn't counted as a coupling of the spins.", "Band gap (revPBE+D3): none, so it is a metal. Its electrons could fill whole bands, but these overlap the next by at least 1.15 eV. The density of states at the Fermi level, averaged over about 0.1 eV, is 0.21 per eV per atom."]}, "run_times": {"this_calculation": ["revPBE+D3 single point, 10 runs (spin-polarised): from 5 s (4 atoms, 8×8×8 k-mesh, light settings) to 30 s (8 atoms, 720 k-points) on 4 vCPUs (Intel Xeon), summing to 2.0 min.", "revPBE+D3 relaxation, 3 runs (spin-polarised): from 7 s (4 atoms, 9×9×9 k-mesh, 4 steps) to 36 s (8 atoms, 288 k-points, 8 steps) on 4 vCPUs (Intel Xeon), summing to 57 s.", "revPBE+D3 relaxation, 3 runs (8 atoms, spin-polarised): from 7 s (384 k-points, 5 steps) to 21 s (720 k-points, 4 steps) on 16 vCPUs, summing to 37 s.", "revPBE+D3 single point (4 atoms, 8×8×8 k-mesh, spin-polarised, light settings): 4 s on 4 vCPUs (Intel Xeon).", "revPBE+D3 single point with band energies (8 atoms, 720 k-points, bands at 186 k-points, spin-polarised): 17 s on 16 vCPUs (Intel Xeon).", "s-dftd3, D3 dispersion energies at several volumes (8 atoms): 1 s on 4 vCPUs (AMD EPYC).", "Together these used 26 vCPU-minutes."]}}